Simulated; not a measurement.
{"formula": "La2CoIr", "space_group": "Amm2", "property": "relaxed structure and formation energy", "method": {"name": "r²SCAN", "program": "our DFT code", "known_error": "On magnetic metals in our tests, it missed measured formation enthalpies by 0.08 eV per atom and volumes by 2% on average. Its competing phases and elements may have used any of our builds. Put on one zero, their energies agreed within 0.13 meV per atom in nine of ten, but about one magnetic run in fifty ended in another state."}, "notes": ["A learned potential took the relaxation's first steps, and DFT finished it. No distortion of lower symmetry was looked for, except any that an order of spins or orbitals brings, so the crystal may be unstable against one.", "The values with spin–orbit coupling rest on a further run, with no atom moved and the spins started along c. All the others leave it out. In our tests on six compounds, our DFT code and VASP differed by 0.01 eV per atom on average in the coupling's effect on the formation energy.", "The hull is built from a list of measured and predicted phases of these elements, in the same method. Most of those were relaxed by a learned potential and then loosely by DFT, which in a few left the potential's cell as it was.", "In our tests the cohesive energies of 22 transition metals missed by 0.4 eV per atom on average, and a compound carries its elements' errors in proportion.", "The states at the Fermi level are averaged over about 0.1 eV.", "A label such as La1 counts that element's sites, in the structure's order.", "The formation energy is relative to double hcp La, ferromagnetic fcc Co (lower in r²SCAN than its usual form) and fcc Ir.", "Our list of phases has no other structure of this formula, so none was compared.", "r²SCAN puts the magnetic metals Cr, Fe and Co too low in energy beside many of their compounds, so one that has been made can seem unstable, most of all where that element is among its competing phases. In our tests, the formation energies of CoSb, Co₂P, Zr₂Co, HfCo₂, FeGe, FeSi and Cr₃Si lay about 0.1 to 0.2 eV per atom above measured ones, but those of Pt's alloys with Cr or Fe (CrPt₃, FePt, FePt₃ and Fe₃Pt) lay about as far below.", "r²SCAN can give a metal moments that are too large, or that the real one lacks, and can choose the wrong order."], "values": {"formation_energy_eV_per_atom": -0.35, "energy_above_hull_meV_per_atom": 163, "cohesive_energy_eV_per_atom": 5.28, "band_gap_eV": 0.0, "states_at_fermi_level_per_eV_per_atom": 0.64, "unenhanced_sommerfeld_coefficient_mJ_per_K2_per_mol_of_atoms": 1.52, "density_g_per_cm3": 9.05, "volume_Å3_per_atom": 24.27, "magnetic_order": "antiferromagnetic", "kind_of_order_is_decided_in_this_method": true, "net_moment_μB_per_formula_unit": 0.0, "formation_energy_with_spin_orbit_eV_per_atom": -0.34, "band_gap_with_spin_orbit_eV": 0.0, "states_at_fermi_level_with_spin_orbit_per_eV_per_atom": 0.62, "dimensions_of_bonding": 3, "is_polar": true, "nearest_neighbours_Å": {"Co–Ir": 2.6, "La–Ir": 2.99, "La–Co": 3.01}, "neighbours": {"La1": "4 Ir at 2.99 Å, 3 Co (2 at 3.12 and 1 at 3.46 Å) and 6 La (2 at 3.80 and 4 at 3.89 Å)", "La2": "4 Co at 3.01 Å, 3 Ir (2 at 3.19 and 1 at 3.36 Å) and 6 La (2 at 3.80 and 4 at 3.89 Å)", "Co": "2 Ir at 2.60 Å (104° apart) and 7 La (4 at 3.01, 2 at 3.12 and 1 at 3.46 Å)", "Ir": "2 Co at 2.60 Å (104° apart) and 7 La (4 at 2.99, 2 at 3.19 and 1 at 3.36 Å)"}, "lowest_mixture_of_other_formulas": [{"formula": "La2Ir", "space_group": "Pnma", "share_of_atoms": 0.75, "formation_energy_eV_per_atom": -0.685, "structure_is_from": "Alexandria"}, {"formula": "Co", "share_of_atoms": 0.25}], "energy_above_that_mixture_meV_per_atom": 163}, "structure": {"cell": {"a": 4.091, "b": 4.083, "c": 11.625}, "sites": [["La", "2a", 0, 0, 0], ["La", "2b", 0.5, 0, 0.276], ["Co", "2a", 0, 0, 0.7026], ["Ir", "2b", 0.5, 0, 0.5649]], "relaxed_in": "r²SCAN", "before_relaxation": {"source": "a calculated one from the Alexandria database", "space_group": "Amm2", "cell": {"a": 4.086, "b": 4.057, "c": 11.284}, "sites": [["La", "2a", 0, 0, 0], ["La", "2b", 0.5, 0, 0.2823], ["Co", "2a", 0, 0, 0.7134], ["Ir", "2b", 0.5, 0, 0.5723]]}}, "run_times": {"relaxation_and_ground_state": ["The learned potential PET-OMat, first guess at the structure, which DFT may not use (4 atoms): 8 s on 4 vCPUs (AMD EPYC).", "Our DFT code, r²SCAN single point, 10 runs: from 12 s (4 atoms, 324 k-points, light settings) to 45 s (8 atoms, 162 k-points, spin-polarised, light settings) on 4 vCPUs (Intel Xeon), summing to 5.0 min.", "Our DFT code, r²SCAN single point, 4 runs (spin-polarised): from 12 s (8 atoms, 200 k-points, light settings) to 44 s (8 atoms, 540 k-points) on 16 vCPUs, summing to 86 s.", "Our DFT code, r²SCAN relaxation, 3 runs (spin-polarised): from 24 s (4 atoms, 400 k-points, 7 steps) to 45 s (8 atoms, 288 k-points, 5 steps) on 16 vCPUs, summing to 1.7 min.", "Our DFT code, r²SCAN single point with band energies (8 atoms, 540 k-points, bands at 193 k-points, spin-polarised): 77 s on 16 vCPUs (Intel Xeon).", "Our DFT code, r²SCAN single point with density of states (8 atoms, 128 k-points, 1,024-point k-mesh for the density of states, spin-polarised): 20 s on 16 vCPUs (AMD EPYC).", "Our DFT code, r²SCAN+SOC single point with density of states (8 atoms, 128 k-points, 1,024-point k-mesh for the density of states): 40 s on 16 vCPUs (AMD EPYC).", "Together these used 1.8 vCPU-hours."]}}